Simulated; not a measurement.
{"formula": "K3Y2PuSe6", "space_group": "C2/m", "property": "refractive index and optical absorption", "method": {"name": "r²SCAN+rVV10 by independent particles, moved to HSE06's gap, without excitons, local fields, phonons or spin–orbit coupling", "program": "dft", "known_error": "We have no test on magnets, and in our tests on 54 other crystals with direct gaps over 1.2 eV, it missed the refractive index measured below the gap by 3% on average."}, "notes": ["Spin–orbit coupling, which is left out, splits a partly filled f shell, and may change the gap and this spectrum markedly.", "The onsets share the error of HSE06's gap. We have no test on such magnets, and in our tests on four magnetic dioxides of actinides HSE06 missed the measured gap by 0.3 eV on average.", "Coordinates of k are in the reciprocal axes of the conventional cell.", "The remaining notes are on the crystal's structure and ground state.", "A partly filled 5f shell has several states in r²SCAN, and a calculation can end in one that is up to 0.1 eV per atom above the lowest, with another gap and another ranking of the magnetic orders.", "r²SCAN puts the filled 5f levels of plutonium too high and the empty ones too low, so the real gap may be much wider than r²SCAN's.", "With spin–orbit coupling a gap in r²SCAN+rVV10 is usually too narrow, so it needn't be nearer the real one than the gap without.", "r²SCAN+rVV10 can choose the wrong magnetic order, or give one to a crystal that really has none."], "caution": "Some of these results are doubtful; see the notes after them.", "values": {"refractive_index_at_long_wavelengths": 2.15, "electronic_permittivity": 4.6, "refractive_index_at_589_nm": 2.23, "refractive_index_at_589_nm_by_polarisation": {"nearly perpendicular to the ab plane": 2.12, "at 3° from a": 2.28, "along b": 2.28}, "birefringence_at_long_wavelengths": 0.128, "birefringence_at_589_nm": 0.162, "abbe_number": null, "onset_of_direct_absorption_at_1_per_μm_eV": 3.02, "onset_above_band_gap_eV": 0.74, "onset_of_direct_absorption_at_10_per_μm_eV": 4.17, "direct_absorption_at_589_nm_per_μm": 0, "efficiency_of_an_ideal_solar_cell_0.5_μm_thick_by_direct_absorption_percent": 3.1}, "structure": {"cell": {"a": 7.321, "b": 12.634, "c": 7.922, "beta": 107.92}, "sites": [["K", "2a", 0, 0, 0], ["K", "4g", 0, 0.3342, 0], ["Y", "4h", 0, 0.1667, 0.5], ["Pu", "2d", 0, 0.5, 0.5], ["Se", "4i", 0.2306, 0, 0.7087], ["Se", "8j", 0.239, 0.3309, 0.7087]], "relaxed_in": "r²SCAN+rVV10", "starting_structure": "a calculated one from the Alexandria database"}, "ground_state": {"method": "r²SCAN+rVV10", "program": "dft", "energy_above_hull_meV_per_atom": 1, "magnetic_order": "ferromagnetic", "kind_of_order_is_decided_in_this_method": false}, "notes_on_the_results": {"notes": ["Every transition is moved up by 1.78 eV, which makes the least direct gap 2.77 eV, as in HSE06. The band gap in HSE06 is 2.28 eV, and without phonons nothing is absorbed between the two.", "The transition across r²SCAN+rVV10's least direct gap, at the zone-boundary point k = (0.5, 0.5, 0), is forbidden or nearly so: its Kane energy 2|p|²/m is under 0.01 eV. The first transition at that point whose mean Kane energy is 1 eV or more lies 2.70 eV higher.", "Some polarisation reaches 1 per μm at 2.92 eV, and at 3.43 eV all of them do, a spread of 0.51 eV. The first polarisation lies at 6° from a and the last at 5° from c, 83° apart. In between, the strongest absorption falls back to 0.32 per μm, at 3.22 eV.", "Up to 10 eV, the mean ε₂, smoothed by 0.1 eV, has peaks of 6.5 at 5.5 eV and 7.6 at 8.1 eV.", "The mean index rises by 0.0713 from 656 to 486 nm, for an Abbe number of 17.3, which doesn't count, since with phonons the crystal would absorb some of that light across its indirect gap.", "Sunlight (AM1.5G) offers 9.3 mA/cm² above the band gap of 2.28 eV, of which a film 500 nm thick on a mirror, with no reflection at its front, absorbs 1.7 by direct transitions. With only the radiative loss of a perfect absorber with that gap, a film's efficiency would be 3.1%. With so indirect a gap a real film also absorbs with a phonon's help, as silicon does, and could be far more efficient. That is as uncertain as the absorption near the edge.", "The shift exceeds the gap that it corrects, so the strength of the absorption near the edge is uncertain. Where that absorption is strong, the index is uncertain too, even at long wavelengths. In a magnet one shift for all transitions is crude, and those within an ion's own shell, which colour many such crystals, are missing. With Pu, spin–orbit coupling could lower the edge by anything from almost nothing to about 1.2 eV, and no value from this spectrum is corrected for that. If p, d or f levels of Pu form a band edge, spin–orbit coupling mixes them, which can brighten a weak or forbidden transition, though not one that parity forbids, and can shrink the spread between polarisations. r²SCAN+rVV10 misplaces the f levels of Pu, so the transitions from or to them are unreliable.", "The remaining notes are on the crystal's structure and ground state.", "The ground state's moments on plutonium are the spins alone, without the orbital moments that spin–orbit coupling brings. The real moments on plutonium, and their order, may be quite different, or they may vanish.", "The magnetic order is undecided, since the lowest states are too close to rank with confidence. The spins lie 7.3 Å or more apart and hardly couple, so they would be paramagnetic at all but the lowest temperatures."]}, "run_times": {"this_property": ["HSE06 single point with band energies, 2 runs (12 atoms, 3×3×3 k-mesh, bands at 9 k-points, spin-polarised): 6.3 to 9.7 min each on 16 vCPUs (Intel Xeon).", "PBEsol+U single point, 2 runs (12 atoms, 8 k-points, spin-polarised): 18 to 38 s each on 4 vCPUs (Intel Xeon).", "PBEsol+U search for the lowest filling of the orbitals (12 atoms, 8 k-points, spin-polarised, light settings): 96 s on 4 vCPUs (Intel Xeon).", "r²SCAN+rVV10 single point with independent-particle optics, 2 runs (12 atoms, 180 k-points, spin-polarised): 2.4 min (1 k-point for the optics, 42 empty bands) and 8.8 min (84 empty bands, k·p interpolation between the k-points) on 16 vCPUs.", "Together these used 7.4 vCPU-hours."]}}